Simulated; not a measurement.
{"formula": "Sr3GeO", "space_group": "Pnma", "property": "Seebeck coefficient against doping and temperature", "of": {"carriers": "holes"}, "method": {"name": "Boltzmann equation at a constant relaxation time, on HSE06's bands with spin–orbit coupling, as our own script fitted them to its levels and r²SCAN's", "program": "The DFT code and BoltzTraP2 26.3.1", "known_error": "In our tests on 16 doped crystals with gaps under 1 eV in r²SCAN, it missed 66 measured coefficients by 20 μV/K in the median, and nine in ten by under 70. Our checks add no k-points between the lines that a note describes, so a value can occasionally be off by several times what they show, above all where many bands cross near an edge, as in a supercell."}, "notes": ["Each mass is that of one parabolic band with as many holes and the same conductivity or Seebeck coefficient. Those are of the holes alone, and count the undoped crystal's own among them.", "The values without an axis are for grains of all orientations side by side.", "While one sign of carrier conducts, the coefficient depends on how the relaxation time changes with energy, and not on its length. The second set of values has scattering in proportion to the density of states, which in doped crystals missed measurements by more, nearly always falling short, and sometimes had the wrong sign.", "The highest power factor is sought among the dopings of 10¹⁷ to 10²¹ per cm³ that give the coefficient the carriers' own sign, and leave the Fermi level within 0.5 eV of the gap.", "Doping only moves the Fermi level in the static crystal's bands, which is crude at 10²¹ per cm³. Phonon drag and polarons are left out, and whether the crystal can be so doped or so heated isn't calculated."], "caution": "Some of these results are doubtful; see the notes after them.", "structure": {"cell": {"a": 7.109, "b": 10.06, "c": 7.109}, "sites": [["Sr", "4c", 0.0073, 0.25, 0.0575], ["Sr", "8d", 0.2234, 0.0298, 0.7231], ["Ge", "4c", 0.4804, 0.25, -0.0045], ["O", "4a", 0, 0, 0]], "relaxed_in": "r²SCAN+rVV10", "starting_structure": "a measured one from the Crystallography Open Database"}, "values": {"net_doping_per_cm3": [1e+18, 1e+19, 1e+20, 1e+21], "seebeck_coefficient_microvolt_per_K": {"300 K": [384, 202, 86, 28], "600 K": [510, 318, 158, 54], "900 K": [366, 388, 213, 78]}, "seebeck_coefficient_with_scattering_by_density_of_states_microvolt_per_K": {"300 K": [298, 126, 28, -6], "600 K": [410, 220, 72, -7], "900 K": [232, 284, 116, 1]}, "seebeck_coefficient_by_axis_microvolt_per_K": {"a": {"300 K": [null, null, 87, 29], "600 K": [512, 320, 160, 57], "900 K": [382, 392, 216, 82]}, "b": {"300 K": [null, null, 86, 25], "600 K": [510, 318, 158, 51], "900 K": [321, 387, 212, 76]}, "c": {"300 K": [null, null, 85, 28], "600 K": [507, 316, 156, 54], "900 K": [395, 387, 211, 77]}}, "conductivity_over_relaxation_time_1e18_per_ohm_m_s": {"300 K": [null, null, 7.5, 47], "600 K": [0.082, 0.8, 7.0, 44], "900 K": [0.098, 0.67, 6.1, 39]}, "conductivity_over_relaxation_time_by_axis_1e18_per_ohm_m_s": {"a": {"300 K": [null, null, 7.5, 49], "600 K": [0.081, 0.8, 7.0, 46], "900 K": [0.097, 0.67, 6.2, 41]}, "b": {"300 K": [null, null, 7.3, 45], "600 K": [0.079, 0.77, 6.8, 42], "900 K": [0.099, 0.65, 5.9, 37]}, "c": {"300 K": [null, null, 7.8, 48], "600 K": [0.085, 0.83, 7.2, 45], "900 K": [0.098, 0.69, 6.3, 40]}}, "undoped_seebeck_coefficient_microvolt_per_K": {"300 K": null, "600 K": null, "900 K": null}, "undoped_seebeck_coefficient_with_scattering_by_density_of_states_microvolt_per_K": {"300 K": null, "600 K": null, "900 K": null}, "undoped_seebeck_coefficient_by_axis_microvolt_per_K": {"a": {"300 K": null, "600 K": null, "900 K": 9}, "b": {"300 K": null, "600 K": null, "900 K": null}, "c": {"300 K": null, "600 K": null, "900 K": 41}}, "undoped_conductivity_over_relaxation_time_1e18_per_ohm_m_s": {"300 K": 1.3e-06, "600 K": 0.0037, "900 K": 0.073}, "undoped_conductivity_over_relaxation_time_by_axis_1e18_per_ohm_m_s": {"a": {"300 K": null, "600 K": 0.0033, "900 K": 0.069}, "b": {"300 K": 1.7e-06, "600 K": 0.0045, "900 K": 0.081}, "c": {"300 K": null, "600 K": 0.0033, "900 K": 0.068}}, "undoped_carriers_of_each_sign_per_cm3": {"300 K": 5800000000000.0, "600 K": 2.2e+16, "900 K": 5.1e+17}, "fermi_level_below_the_valence_band_top_eV": {"300 K": [-0.04, 0.03, 0.15, 0.41], "600 K": [-0.16, -0.04, 0.12, 0.39], "900 K": [-0.3, -0.13, 0.07, 0.36]}, "conductivity_mass_in_electron_masses": {"300 K": [null, null, 0.37, 0.6], "600 K": [0.34, 0.35, 0.4, 0.64], "900 K": [0.42, 0.42, 0.46, 0.72]}, "seebeck_mass_in_electron_masses": {"300 K": [0.43, 0.45, 0.65, 0.92], "600 K": [0.57, 0.59, 0.71, 0.91], "900 K": [0.7, 0.7, 0.77, 0.9]}, "highest_power_factor_over_relaxation_time_1e10_W_per_m_K2_s": {"300 K": null, "600 K": 19, "900 K": 33}, "doping_at_that_power_factor_per_cm3": {"300 K": null, "600 K": 3e+20, "900 K": 3e+20}, "seebeck_coefficient_at_that_power_factor_microvolt_per_K": {"300 K": null, "600 K": 111, "900 K": 142}, "with_a_coefficient_of_at_least_100_microvolt_per_K": {"highest_power_factor_over_relaxation_time_1e10_W_per_m_K2_s": {"300 K": null}, "doping_at_that_power_factor_per_cm3": {"300 K": null}, "seebeck_coefficient_at_that_power_factor_microvolt_per_K": {"300 K": null}}, "gap_of_these_bands_eV": 0.7}, "ground_state": {"method": "r²SCAN+rVV10", "program": "dft", "energy_above_hull_meV_per_atom": 0, "magnetic_order": "none"}, "notes_on_the_results": {"notes": ["The bands are r²SCAN's, corrected by a fit to HSE06's own levels at 35 k-points. Near the edges the fit misses a point that is left out of it by about 3 meV, on average.", "The bands have a gap of 0.70 eV, against a gap of 0.53 eV in r²SCAN with spin–orbit coupling. HSE06 was made self-consistent on a thin k-mesh, which can widen a narrow gap by about 0.05 eV.", "Within 0.3 eV of their top, the valence bands have maxima at Γ (one valley), at Γ (one valley, 0.03 eV lower) and at Γ (one valley, 0.17 eV lower).", "The sums count the calculated bands' states within 1.2 eV of the band edges, with BoltzTraP2's limit on the Fermi function's argument (fd._FD_XMAX) set to 60. For the second set, our script finds the mean squared velocity at each energy in bins of 0.005 meV, on up to eight randomly shifted k-meshes.", "BoltzTraP2 interpolated the bands from 584 k-points that symmetry leaves distinct, and misses further points near the edges by about 1 meV. The crystal's lattice planes lie up to 10.1 Å apart, so each k-point near a band edge was put on a line of 16 across the zone, at right angles to those planes. As a check, the sums were repeated with lines of half as many, and with a Fourier series that is smoother from one line to the next, each time with other random shifts. That changes the given tables of Seebeck coefficients and conductivities by 5% or less, with a coefficient's size taken as at least 86 μV/K and at most 500. Any that it changes by over 5%, or doesn't give, is null, as is an axis's coefficient wherever its conductivity is. So is any mass or power factor that rests on one, or itself changes by over 10%, or whose best doping isn't settled.", "The undoped crystal's own electrons and holes change the coefficient by 10 μV/K or more up to 10¹⁸ per cm³ at 900 K, and the second set's often at heavier doping and lower temperature too. Those values hang on the gap, and on giving electrons and holes the same relaxation time.", "The undoped values hang on the gap, and the coefficient above all on the assumption that electrons and holes have the same relaxation time. At 300 and 600 K they hold only for a perfect crystal, since a real one's defects can outnumber so few carriers.", "The remaining notes are on the crystal's structure and ground state.", "At its size, the gap in r²SCAN+rVV10 is typically 20 to 40% too narrow, by our tests, and can be under half the real one."]}, "run_times": {"this_property": ["r²SCAN single point, 2 runs (20 atoms): 15 s (24 k-points) and 24 s (72 k-points) on 4 vCPUs (AMD EPYC).", "r²SCAN single point with band energies (20 atoms, 54 k-points, bands at 74 k-points): 22 s on 16 vCPUs (AMD EPYC).", "r²SCAN single point with band energies (20 atoms, 54 k-points, bands at 5 k-points): 21 s on 4 vCPUs (AMD EPYC).", "r²SCAN+SOC single point with band energies, 12 runs (20 atoms, 36 k-points): from 21 s (bands at 5 k-points) to 4.1 min (bands at 65 k-points) on 16 vCPUs, summing to 21 min.", "Gaussian-process model of a hybrid's correction to the bands, 3 runs: 1 to 2 s each on 4 vCPUs (AMD EPYC), summing to 4 s.", "HSE06+SOC single point with band energies, 4 runs (20 atoms, 8 k-points, light settings): from 1.8 min (bands at 6 k-points) to 2.9 min (bands at 9 k-points) on 32 vCPUs (AMD EPYC), summing to 8.5 min.", "BoltzTraP2, band interpolation and Boltzmann transport, 3 runs (20 atoms, 18 bands): from 14 s to 27 s (both of those: 584 irreducible k-points) on 4 vCPUs (AMD EPYC), summing to 66 s.", "BoltzTraP2, band interpolation and search for valleys (20 atoms, 18 bands, 132 irreducible k-points): 7 s on 4 vCPUs (AMD EPYC).", "Together these used 10 vCPU-hours."]}}